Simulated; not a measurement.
{"formula": "KVOF4", "space_group": "P2_1/c", "property": "effective masses", "method": {"name": "r²SCAN without spin–orbit coupling or phonons, as the bare bands' conductivity masses, averaged over each edge's carriers at 300 K", "program": "The DFT code and BoltzTraP2 26.3.1"}, "notes": ["A carrier's mass is the harmonic mean over directions.", "The distance to the next band is the least at one k-point, among the states within 0.1 eV of the edge.", "Values are capped at 50 mₑ. A heavier mass is only rough, and the interpolation's noise can make it far too light.", "Coordinates of k are in the reciprocal axes of the conventional cell.", "The remaining notes are on the crystal's structure and ground state.", "In a chromate or an alkali metal's vanadate, the gap in r²SCAN can be too wide, as four were by 15 to 23% in our tests."], "caution": "Some of these results are doubtful; see the notes after them.", "structure": {"cell": {"a": 5.516, "b": 13.474, "c": 5.453, "beta": 95.6}, "sites": [["K", "4e", 0.2284, 0.1196, 0.0134], ["V", "4e", 0.2924, 0.6452, 0.977], ["O", "4e", 0.2122, 0.5837, 0.2001], ["F", "4e", 0.0261, 0.7181, 0.8822], ["F", "4e", 0.2108, 0.5639, 0.7185], ["F", "4e", 0.396, 0.1078, 0.5322], ["F", "4e", 0.4226, 0.7434, 0.6424]], "relaxed_in": "r²SCAN", "starting_structure": "a calculated one from the Materials Project"}, "values": {"electron_mass_mₑ": "over 50", "electron_masses_by_direction_mₑ": {"along b": "over 50", "at 8° from [101]": "over 50", "at 7° from [10−1]": "over 50"}, "electron_density_of_states_mass_mₑ": 45, "effective_density_of_conduction_states_at_300_K_per_cm3": 7.7e+21, "conduction_bottom_at": "zone-boundary point k = (0.5, 0, 0)", "distance_to_the_next_conduction_band_eV": 0.0, "hole_mass_mₑ": 11, "hole_masses_by_direction_mₑ": {"at 2° from c": 6.2, "along b": 14, "at 2° from the normal to the bc plane": 31}, "hole_density_of_states_mass_mₑ": 14, "effective_density_of_valence_states_at_300_K_per_cm3": 1.3e+21, "valence_top_at": "zone-boundary point k = (0.5, 0, 0)", "distance_to_the_next_valence_band_eV": 0.0}, "ground_state": {"method": "r²SCAN", "program": "dft", "energy_above_hull_meV_per_atom": 0, "magnetic_order": "none"}, "notes_on_the_results": {"notes": ["Electrons, whose edge lies at the zone-boundary point k = (0.5, 0, 0): 100 mₑ along b, 420 at 8° from [101] and 720 at 7° from [10−1], with a harmonic mean of 220. Their density-of-states mass, with all bands and valleys, is 45.3 mₑ. At the edge's own wavevector, the next band lies 0.02 eV higher. Among the states within 0.1 eV of the edge, that vertical distance falls to zero."], "on_the_method": {"known_error": "We have no test on bands as narrow as its electrons' and holes', whose masses depend strongly on the functional, and whose real carriers often hop as small polarons."}}, "run_times": {"this_property": ["r²SCAN single point with band energies, 5 runs (28 atoms, 24 k-points): from 12 s (bands at 56 k-points) to 42 s (bands at 320 k-points) on 16 vCPUs (AMD EPYC), summing to 2.3 min.", "r²SCAN single point with band energies (28 atoms, 24 k-points, bands at 1 k-point): 23 s on 4 vCPUs (AMD EPYC).", "BoltzTraP2, band interpolation and Boltzmann transport (28 atoms, 15 bands, 366 irreducible k-points): 7 s on 4 vCPUs (AMD EPYC).", "Together these used 39 vCPU-minutes."]}}